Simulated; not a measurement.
{"series": "Core levels after adsorption of XeF2 on monoclinic ZrO₂(-111)", "what_changes": "how the surface is ended", "about": "These values are gathered from the members' own records, and the series may have further members that aren't given here. A pair of members is compared in the methods that have both. The methods disagree on it if two put it in opposite orders, each by more than any stated margin, and it's otherwise too close to tell if one is within that margin. Signs are counted likewise. A percentage is null where the mean size is within the margin. Agreement between methods doesn't show that they're right.", "quantities": [{"quantity": "F 1s binding energy from the clean face's vacuum level, in eV", "methods_and_checks": ["Plane-wave PAW DFT in VASP 6.6.1, as the difference of total energies with and without a core hole, corrected on a surface for the hole's periodic images. Each functional takes the same structure, which r²SCAN+rVV10 in our DFT code relaxed, mostly from a learned potential's proposal. Each element's binding energies are tied to one measured line, so the functionals' agreement on their size shows little, and it's their changes between members that test them. The runs have a frozen core, and on our test molecules r²SCAN's 2p shifts of Al, Si, P and S were on average 6 to 7% larger than all-electron PySCF's, by up to 0.6 eV, and some metals' were off by as large a share or more. A small shift whose initial- and final-state parts nearly cancel can be off by a larger one. A member with unlike atoms of an element gives the sort that its note names. Unless the quantity names an element, that atom can be of another element from one member to the next, as the one that binds comes first. Outside metals each face has its own zero, its vacuum level, so a change of binding energy between faces includes that of their potentials, and spectra wouldn't show it as it stands. Members can differ in their site and coverage, and their own records have the known errors."], "members": [{"member": "bare monoclinic ZrO₂(-111)", "note": "1s of F in XeF2, bonded to Xe, and to Zr of the surface; its own record has a doubt; its sort is unchecked against measurements. Its energy was slow to settle, probably as electrons drifted into a level that the hole pulls down, so every functional's value may include some or all of that transfer.", "HSE06": 690.46, "PBEsol": 690.42}, {"member": "hydroxylated monoclinic ZrO₂(-111), with 4.5 bridging OH per nm²", "note": "1s of F in XeF2, bonded to Xe, and to Zr of the surface; its own record has a doubt; its sort is unchecked against measurements. Its energy was slow to settle, probably as electrons drifted into a level that the hole pulls down, so every functional's value may include some or all of that transfer.", "r²SCAN": 689.89, "HSE06": 689.97, "PBEsol": 689.93}]}, {"quantity": "shift from free XeF2's F bonded to Xe, in eV", "methods_and_checks": ["Plane-wave PAW DFT in VASP 6.6.1, as the difference of total energies with and without a core hole, corrected on a surface for the hole's periodic images. Each functional takes the same structure, which r²SCAN+rVV10 in our DFT code relaxed, mostly from a learned potential's proposal. Each element's binding energies are tied to one measured line, so the functionals' agreement on their size shows little, and it's their changes between members that test them. The runs have a frozen core, and on our test molecules r²SCAN's 2p shifts of Al, Si, P and S were on average 6 to 7% larger than all-electron PySCF's, by up to 0.6 eV, and some metals' were off by as large a share or more. A small shift whose initial- and final-state parts nearly cancel can be off by a larger one. A member with unlike atoms of an element gives the sort that its note names. Unless the quantity names an element, that atom can be of another element from one member to the next, as the one that binds comes first. Outside metals each face has its own zero, its vacuum level, so a change of binding energy between faces includes that of their potentials, and spectra wouldn't show it as it stands. Members can differ in their site and coverage, and their own records have the known errors."], "members": [{"member": "bare monoclinic ZrO₂(-111)", "note": "1s of F in XeF2, bonded to Xe, and to Zr of the surface; counted from free XeF2's F bonded to Xe; its own record has a doubt; its sort is unchecked against measurements. Its energy was slow to settle, probably as electrons drifted into a level that the hole pulls down, so every functional's value may include some or all of that transfer.", "HSE06": -0.76, "PBEsol": -1.04}, {"member": "hydroxylated monoclinic ZrO₂(-111), with 4.5 bridging OH per nm²", "note": "1s of F in XeF2, bonded to Xe, and to Zr of the surface; counted from free XeF2's F bonded to Xe; its own record has a doubt; its sort is unchecked against measurements. Its energy was slow to settle, probably as electrons drifted into a level that the hole pulls down, so every functional's value may include some or all of that transfer.", "r²SCAN": -1.46, "HSE06": -1.25, "PBEsol": -1.53}]}, {"quantity": "shift from the substrate's own line, of a surface atom that the species has changed, in eV", "methods_and_checks": ["Plane-wave PAW DFT in VASP 6.6.1, as the difference of total energies with and without a core hole, corrected on a surface for the hole's periodic images. Each functional takes the same structure, which r²SCAN+rVV10 in our DFT code relaxed, mostly from a learned potential's proposal. Each element's binding energies are tied to one measured line, so the functionals' agreement on their size shows little, and it's their changes between members that test them. The runs have a frozen core, and on our test molecules r²SCAN's 2p shifts of Al, Si, P and S were on average 6 to 7% larger than all-electron PySCF's, by up to 0.6 eV, and some metals' were off by as large a share or more. A small shift whose initial- and final-state parts nearly cancel can be off by a larger one. A member with unlike atoms of an element gives the sort that its note names. Unless the quantity names an element, that atom can be of another element from one member to the next, as the one that binds comes first. Outside metals each face has its own zero, its vacuum level, so a change of binding energy between faces includes that of their potentials, and spectra wouldn't show it as it stands. Members can differ in their site and coverage, and their own records have the known errors."], "members": [{"member": "bare monoclinic ZrO₂(-111)", "note": "3d5/2 of surface Zr bonded to 6 O, and to F of the species; its sort is unchecked against measurements", "r²SCAN": 0.31, "HSE06": 0.34, "PBEsol": 0.29}, {"member": "hydroxylated monoclinic ZrO₂(-111), with 4.5 bridging OH per nm²", "note": "3d5/2 of surface Zr bonded to 6 O, and to F of the species; its sort is unchecked against measurements", "r²SCAN": -0.15, "HSE06": -0.16, "PBEsol": -0.13}], "agreement": {"margin": 0.1, "all methods": {"on_each_member's_sign": {"agree": 2, "disagree": 0}, "on_each_pair's_order": {"agree": 1, "disagree": 0}}, "HSE06 against r²SCAN": {"on_each_member's_sign": {"agree": 2, "disagree": 0}, "on_each_pair's_order": {"agree": 1, "disagree": 0}, "mean_difference": 0.01, "mean_absolute_difference_as_percent_of_the_mean_size": 8.7, "mean_absolute_difference_in_changes_between_members_as_percent_of_their_mean_size": 8.7}, "PBEsol against r²SCAN": {"on_each_member's_sign": {"agree": 2, "disagree": 0}, "on_each_pair's_order": {"agree": 1, "disagree": 0}, "mean_difference": 0.0, "mean_absolute_difference_as_percent_of_the_mean_size": 8.7, "mean_absolute_difference_in_changes_between_members_as_percent_of_their_mean_size": 8.7}}}]}